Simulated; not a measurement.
{"property": "adsorption energy", "adsorbate": "C2F6", "adsorbate_name": "hexafluoroethane", "adsorbate_formula": "C2F6", "surface": "bare Cu(111)", "series": ["Adsorption of the fluorocarbons on bare Cu(111), changing the carbon frame", "Adsorption of C2F6 on the metals, nitrides and oxides that meet in selective deposition, changing the surface"], "definition": "The energy of the slab with one adsorbate, less those of the relaxed clean slab and the free adsorbate, so that a negative one means binding. It has no zero-point, thermal or spin–orbit term.", "method": "Plane-wave PAW DFT, with a dipole correction and Gaussian smearing of 0.2 eV, extrapolated to none. r²SCAN+rVV10 relaxed the slabs at a cutoff of 570 eV with a shifted 2×2 mesh, and their energies are single points with a shifted 4×4 mesh. rev-vdW-DF2 and vdW-DF2 each relaxed the lowest structure and its references again, with no search of its own (so a looser form may be lower in it) and with the slab scaled to its own lattice, at 510 eV (570 for vdW-DF2). The free adsorbate is in a box, at Γ with 0.01 eV of smearing. The DFT code's cutoffs are the middle of a smooth edge, and its single points have its search for lower electronic states. The slab's runs have no spin.", "slab": "The slab was cut from the bulk crystal, with 4 atomic layers. The lowest 2 are held at the bulk's places. Its cell has 64 Cu, and one adsorbate on one side, which is 1.14 per nm².", "search": "The learned potential PET-MAD with D3 and another learned potential proposed poses from 240 starts and 48 further moves. DFT took a few steps in 10 trials, and went on to relax 4. The search was for the whole molecule, and didn't look for its reactions, whose products may lie much lower. Starts were put in contact, so a barrier may lie between the gas and a structure here.", "known_errors": "Against 16 measured energies of NH₃ and small organic molecules on Cu, Ag, Au and Pt, r²SCAN+rVV10 failed our check. It missed them by 0.22 eV on average (31% of their mean), always binding too strongly, and changes between like cases by 0.22 eV (42%). The other methods' errors in the energies were 11% in rev-vdW-DF2, 34% in vdW-DF2 and 55% in RPBE (4 cases). None of those adsorbates had F. Against the RPA on its own structures, on Cu, Ru, Mo and TiN, r²SCAN+rVV10 bound molecules more strongly by 0.42 eV on average (44%, in 38 cases), and atoms and radicals by 0.45 eV (12%, in 17). rev-vdW-DF2 did so by 21% and 13%. In 70 random cases, two searches that were at least as thorough as this one differed by over 0.05 eV in five (by up to 1.2 eV, or about 50%), and in a sixth only one of them found a minimum with the molecule whole. So a lower structure is missed in a few per cent or more. In 25 cases, 1.3 to 2 times the area moved the energy by 0.02 eV on average (1%), and 0.19 at most. On ten metallic faces two more held layers moved CO's and O's energies by 0.06 eV on average (2%), and by 0.13 at most.", "adsorption_energy_eV": {"r²SCAN+rVV10": -0.27, "rev-vdW-DF2": -0.18, "vdW-DF2": -0.2}, "agreement": "The 3 functionals agree on the sign. They span 0.09 eV, or 33% of r²SCAN+rVV10's value.", "in_r²SCAN+rVV10": {"geometry": {"about": "A bond here is a distance within 0.4 Å of the sum of two covalent radii, or 0.3 Å with H.", "binding": "No atom of it is within bonding distance of the surface, and it has no ordinary hydrogen bond.", "pair_that_comes_nearest_to_a_bond_ang": {"adsorbate F to surface Cu": 3.07}, "height_of_its_lowest_F_over_the_outermost_Cu_ang": 3.05, "its_most_changed_bonds_free_and_adsorbed_ang": {"C–F": [[1.332, 1.335], [1.332, 1.33], [1.332, 1.33], [1.332, 1.334]], "C–C": [[1.546, 1.547]]}, "largest_move_in_the_slab_but_for_H_ang": {"Cu": 0.01}, "shortest_distance_to_its_periodic_images_ang": 7.33}, "parts_of_the_energy_eV": {"straining_the_slab": 0.0, "straining_the_adsorbate": 0.0, "joining_the_two_in_those_shapes": -0.27}, "rVV10's_term_within_the_whole_eV": -0.22, "bader_charges_e": {"net_on_the_adsorbate's_atoms": -0.06}, "dipole_of_the_free_adsorbate_debye": 0.0, "work_function_clean_and_covered_eV": [4.93, 4.74], "d_band_centre_of_the_clean_site_from_the_fermi_level_eV": {"Cu": -2.6}, "structure": {"about": "In Å, from the slab's nearest atom, with z along the outward normal.", "cell_ang": [[10.07, 0.0, 0.0], [-5.035, 8.721, 0.0], [0.0, 0.0, 27.0]], "adsorbate": ["F -0.21 0.13 3.06", "C 0.43 -0.22 4.18", "F -0.36 -1.02 4.90", "F 0.70 0.87 4.88", "C 1.74 -0.96 3.83", "F 2.53 -0.17 3.11", "F 1.47 -2.06 3.12", "F 2.37 -1.31 4.95"], "nearest_atoms_of_the_slab": ["Cu 0.00 0.00 0.00", "Cu 2.52 0.00 0.00", "Cu 1.26 -2.18 0.00", "Cu -1.26 2.18 0.01", "Cu -2.52 0.00 0.01", "Cu 3.78 -2.18 0.00", "Cu 1.26 2.18 0.01", "Cu -1.26 -2.18 0.01", "Cu 5.04 0.00 0.01", "Cu 2.52 -4.36 0.01"]}}, "as_the_other_functionals_relaxed_it": {"rev-vdW-DF2": {"lattice_longer_by_percent": 1.3, "distance_from_its_F_to_Cu_ang": 3.3}, "vdW-DF2": {"lattice_longer_by_percent": 5.4, "distance_from_its_F_to_Cu_ang": 3.28}}, "orbital_levels_from_the_vacuum_eV": {"about": "An empty level within 1.2 eV of the vacuum is left out.", "r²SCAN+rVV10": {"free_adsorbate": {"highest_filled": -9.94}}}, "runs_below": "They are those on the slab with its adsorbate, and any that ran out of memory. The references' had like inputs, and are left out with their warnings. The first steps were stopped after six on purpose, which the DFT code can call a failure.", "run_times": ["relaxations with a learned potential, and not DFT (72 atoms): 22 s on one shared H100.", "search for poses with the learned potential PET-MAD-S 1.6.0 and D3 (72 atoms): 1,482 s on 16 vCPUs (AMD EPYC).", "r²SCAN+rVV10 first steps from several poses in the DFT code, 3 runs (72 atoms): 515 to 621 s each on 8 vCPUs (AMD EPYC).", "r²SCAN+rVV10 relaxation, 4 runs (72 atoms): 97 to 646 s each on 8 vCPUs (AMD EPYC, Intel Xeon).", "r²SCAN+rVV10 single point, 3 runs (72 atoms): 319 to 411 s each on 16 vCPUs (AMD EPYC).", "rev-vdW-DF2 relaxation (72 atoms): 326 s on 8 vCPUs (AMD EPYC).", "rev-vdW-DF2 single point (72 atoms): 87 s on 16 vCPUs (AMD EPYC).", "vdW-DF2 relaxation (72 atoms): 461 s on 8 vCPUs (AMD EPYC).", "vdW-DF2 single point (72 atoms): 124 s on 16 vCPUs (AMD EPYC)."]}